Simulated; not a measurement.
{"formula": "RaPb2Se3", "space_group": "Immm", "property": "Bader charges", "method": {"name": "r²SCAN+rVV10, with Bader's analysis of the density", "program": "our DFT code", "known_error": "In our tests on over 100 crystals, our DFT code's and VASP's mean charges of an element differed by 0.01 e in the median, and by about 0.3 e at most, in perchlorates, where our DFT code's match a calculation with all the electrons."}, "notes": ["A Bader charge is not an oxidation state: in a salt it's usually smaller, and in an alloy it also counts how the atoms share the space.", "Our own script averages the atoms' charges, and gives any maximum of the density on a bond between two like atoms of a non-metal or metalloid to those atoms.", "The values leave out spin–orbit coupling.", "The remaining notes are on the crystal's structure and ground state.", "Nearly all the compounds of Ra from which the hull is built are copies of like elements' compounds, so a missing competing phase is likelier than usual.", "Without spin–orbit coupling, the gap in r²SCAN+rVV10 of a compound of Pb, Bi or Po can be far wider than the real one, as it is in PbTe and Bi₂Te₃.", "With spin–orbit coupling a gap in r²SCAN+rVV10 is usually too narrow, so it needn't be nearer the real one than the gap without."], "values": {"mean_charges_e": {"Ra": 1.45, "Pb": 0.94, "Se": -1.11}, "mean_basin_volumes_Å3": {"Ra": 31.0, "Pb": 27.3, "Se": 36.2}}, "structure": {"cell": {"a": 4.473, "b": 6.403, "c": 13.559}, "sites": [["Ra", "2a", 0, 0, 0], ["Pb", "4i", 0, 0, 0.3337], ["Se", "2d", 0.5, 0, 0.5], ["Se", "4j", 0.5, 0, 0.1811]], "relaxed_in": "r²SCAN+rVV10", "starting_structure": "a guess, made by putting other elements into another crystal's structure, with its cell estimated from like compounds, by learned potentials and a fit to DFT's volumes"}, "ground_state": {"method": "r²SCAN+rVV10", "program": "our DFT code", "energy_above_hull_meV_per_atom": 33, "magnetic_order": "none"}, "run_times": {"this_property": ["Our DFT code, r²SCAN+rVV10 single point with Bader charges (6 atoms, 192 k-points): 53 s on 4 vCPUs (Intel Xeon)."]}}